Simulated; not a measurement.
{"formula": "BiSbTe3", "space_group": "R3m", "property": "point defect", "of": {"defect": "V on Sb's site"}, "method": {"name": "r²SCAN+rVV10 supercell at one k-point, searched from several starting structures in PBEsol, corrected for its size, and set against HSE06's band edges", "program": "VASP 6.6.1, with our DFT code for the band edges and the permittivity, and pydefect 0.10.1 for the correction", "known_error": "Twenty-nine levels of Ti to Cu, nearly all in tetrahedral semiconductors, were 0.2 eV from measured ones on average, but both in gaps of over 3.5 eV were 0.8 too high; formation energies were 0.5 eV off for Schottky and Frenkel pairs, nearly all in halides, and a like calculation of neutral oxygen vacancies was 0.8 eV off."}, "notes": ["Where V has a partly filled d or f shell, its levels are less sure, since r²SCAN misplaces such a shell.", "Only the nearest neighbours are listed, so longer bonds may be left out.", "The remaining notes are on the crystal's structure and ground state.", "Without spin–orbit coupling, the gap in r²SCAN+rVV10 of a compound of Pb, Bi or Po can be far wider than the real one, as it is in PbTe and Bi₂Te₃.", "With spin–orbit coupling a gap in r²SCAN+rVV10 is usually too narrow, so it needn't be nearer the real one than the gap without."], "caution": "Some of these results are doubtful; see the notes after them.", "values": {"host_band_gap_eV": 0.64, "stable_charges": [0, -1], "transition_levels": [{"charges": "0/-1", "above_valence_band_eV": 0.07, "below_conduction_band_eV": 0.57}], "formation_energy_with_fermi_level_at_valence_band_top_eV": {"0": 0.55, "-1": 0.62}, "formation_energy_with_fermi_level_in_mid_gap_eV": 0.3, "growth_for_these_energies": {"favours_the_defect": "most", "chemical_potentials_from_elements_at_0_K_eV": {"V": -1.2, "Sb": 0.0}, "in_equilibrium_with": ["elemental Sb", "solid Bi₂Te₃ from the Materials Project", "solid VTe₂ (structure by analogy)"]}, "unpaired_electrons": {"0": 2, "-1": 3}}, "structure": {"cell": {"a": 4.338, "c": 31.251}, "sites": [["Bi", "3a", 0, 0, 0], ["Sb", "3a", 0, 0, 0.2046], ["Te", "3a", 0, 0, 0.3893], ["Te", "3a", 0, 0, 0.6006], ["Te", "3a", 0, 0, 0.8181]], "relaxed_in": "r²SCAN+rVV10", "starting_structure": "a calculated one from the Materials Project"}, "ground_state": {"method": "r²SCAN+rVV10", "program": "our DFT code", "energy_above_hull_meV_per_atom": 2, "magnetic_order": "none"}, "notes_on_the_results": {"notes": ["Charges from +2 to −2 were calculated, in a supercell of 50 atoms whose images lie 11.5 Å apart. There, at one mean-value k-point, away from Γ, VASP relaxed 25 defect structures with PBEsol, and then, with r²SCAN+rVV10, the best at each charge that the defect held. A relaxation stops, often at its first step in the second functional, once it is predicted to gain under 4 meV more in the first or 8 meV in the second, and that gain is counted. One that runs out of steps may have up to 50 meV left. The size correction (after Kumagai and Oba) uses a static permittivity of 23 to 150 by axis, from our DFT code's perturbation theory with r²SCAN. That functional gives this crystal a direct gap of only 0.51 eV, so the permittivity is a rough one, from a coarse k-mesh that avoids the points of high symmetry.", "Aligned by the mean electrostatic potential, HSE06's valence-band top lies 0.14 eV below r²SCAN+rVV10's, and its conduction-band bottom 0.03 eV above r²SCAN+rVV10's, whose gap is 0.47 eV with the supercell's settings. Spin–orbit coupling is left out, and may narrow that gap by up to about 1 eV. Unless it is said below, a deep level stays put while those edges move, so its depth changes by that edge's shift.", "At a charge of 0 the hole has a wide orbital made of the band's own states, so that hole's energy is counted from the valence-band top, and moves with it from r²SCAN to HSE06.", "At a charge of 0, with two unpaired electrons and 77% of the atoms' spin on one V, it has 6 Te at 2.79 to 2.91 Å, where Sb had 6 Te at 3.01 to 3.18 Å. At a charge of −1, with three unpaired electrons and 86% of the atoms' spin on one V, it has 6 Te at 2.83 to 2.93 Å, where Sb had 6 Te at 3.01 to 3.18 Å.", "These energies put the crystal 2 meV per atom above its competing phases of other formulas, which is within the functional's error, so it is taken as level with them, which narrows the chemical potentials' range or fixes them.", "These further numbers aren't settled. A state at a charge of +1 isn't counted, since a carrier is too loosely held for this method to be trusted on its energy. If it is counted, then by r²SCAN+rVV10's own states, at +2, +1, 0, −1 and −2, (+1/0) lies 0.01 eV above the valence-band top. A carrier in a wide orbital is counted from its band edge there, and moves with it from r²SCAN to HSE06. The energy of so spread a hole depends on the cell. At its one k-point, the perfect crystal's highest filled level lies 0.15 eV below the valence-band top.", "With the Fermi level at the valence-band top, the formation energy is 0.96 eV at a charge of +2 and 3.23 eV at −2. By these runs those charges are never stable, and in a larger cell the defect may not keep them.", "With the Fermi level less than 0.02 eV below the conduction-band bottom its energy is below zero, so it would form until it had pushed the Fermi level back."]}, "run_times": {"this_property": ["Our DFT code, r²SCAN single point, 2 runs (5 atoms): 9 s (64 k-points) and 10 s (338 k-points) on 4 vCPUs.", "Our DFT code, r²SCAN single point with band energies, 4 runs (5 atoms): from 8 s (144 k-points, bands at 14 k-points) to 15 s (144 k-points, bands at 88 k-points) on 4 vCPUs, summing to 39 s.", "Our DFT code, HSE06 single point with band energies (5 atoms, 100 k-points, bands at 9 k-points): 97 s on 16 vCPUs (AMD EPYC).", "Our DFT code, r²SCAN DFPT permittivity and Born charges with their ground state (5 atoms, 50 k-points): 2.5 min on 4 vCPUs (AMD EPYC).", "Our DFT code, r²SCAN DFPT Γ-point phonons with their ground state (5 atoms, 50 k-points): 6.8 min on 4 vCPUs (Intel Xeon 6975P-C).", "pydefect, finite-size charge corrections, 22 runs: 2 to 4 s each on 4 vCPUs, summing to 53 s.", "Its runs, timed or not, include those on the perfect crystal, and any on an element, but not those behind its hull of competing phases."]}}